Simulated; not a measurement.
{"formula": "Zn5In", "space_group": "P4/mmm", "property": "plasma frequency and Fermi velocity", "method": {"name": "r²SCAN", "program": "The DFT code and BoltzTraP2 26.3.1", "known_error": "In our tests on 28 metals, its plasma frequencies missed the measured ones by 13% in the median and were mostly too high, most of all in the magnets Fe and FeSn, at 1.7 and 2.6 times the measured."}, "notes": ["BoltzTraP2 interpolated the bands from 507 irreducible k-points. The sums over the Fermi surface are at 300 K, without spin–orbit coupling. The plasma frequency is Drude's, unscreened. All electrons are taken to have one mean free path λ, which isn't calculated. Correlations that make electrons heavier are left out."], "structure": {"cell": {"a": 2.884, "c": 11.78}, "sites": [["Zn", "1a", 0, 0, 0], ["Zn", "2g", 0, 0, 0.2989], ["Zn", "2h", 0.5, 0.5, 0.151], ["In", "1d", 0.5, 0.5, 0.5]], "relaxed_in": "r²SCAN", "starting_structure": "a calculated one from the Alexandria database"}, "values": {"plasma_frequency_eV": 9.86, "rms_fermi_velocity_1e5_m_per_s": 14.7, "resistivity_times_mean_free_path_1e-16_ohm_m2": 7.85, "lowest_plasma_frequency_eV": 9.25, "highest_plasma_frequency_eV": 10.15, "resistivity_times_mean_free_path_along_best_axis_1e-16_ohm_m2": 7.59, "resistivity_times_mean_free_path_along_worst_axis_1e-16_ohm_m2": 8.43}, "ground_state": {"method": "r²SCAN", "program": "dft", "energy_above_hull_meV_per_atom": 95, "magnetic_order": "none"}, "notes_on_the_results": {"notes": ["The plasma frequency is 10.15 eV in the ab plane and 9.25 along c, with a root mean square of 9.86. On their own k-mesh, these sums have 0.28 states per eV and atom at the Fermi level.", "The resistivity times λ is 7.59 × 10⁻¹⁶ Ω m² in the ab plane and 8.43 along c, with a harmonic mean of 7.85."]}, "run_times": {"this_property": ["r²SCAN single point with band energies, 4 runs (6 atoms, 484 k-points): from 11 s (bands at 90 k-points) to 22 s (bands at 320 k-points) on 4 vCPUs (Intel Xeon), summing to 69 s.", "r²SCAN single point with band energies (6 atoms, 484 k-points, bands at 507 k-points): 15 s on 16 vCPUs (Intel Xeon).", "BoltzTraP2, band interpolation and Boltzmann transport, 3 runs (6 atoms, 8 bands): from 15 s (90 irreducible k-points) to 24 s (507 irreducible k-points) on 4 vCPUs (AMD EPYC), summing to 58 s.", "Together these used 12 vCPU-minutes."]}}